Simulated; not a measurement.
{"formula": "Nb4Au2CN", "space_group": "P-3m1", "property": "Mössbauer parameters", "of": {"nucleus": "197Au"}, "method": {"name": "r²SCAN", "program": "dft", "known_error": "Those of linear gold(I) were 11 to 38% too small, and those of square-planar gold(III) up to 1.9 mm/s off, most of all where the measured one is near zero."}, "notes": ["Spin–orbit coupling is left out, which can move the gradients at and beside Au. In our tests it moved some heavy elements' by next to nothing, and Bi's in Bi₂Se₃ by over half.", "The line was fitted to shifts from −1.47 to +2.45 mm/s, so one outside that range may be further off."], "structure": {"cell": {"a": 3.175, "c": 13.621}, "sites": [["Nb", "2d", "1/3", "2/3", 0.0867], ["Nb", "2d", "1/3", "2/3", 0.4171], ["Au", "2d", "1/3", "2/3", 0.7471], ["C", "1a", 0, 0, 0], ["N", "1b", 0, 0, 0.5]], "relaxed_in": "r²SCAN", "starting_structure": "a calculated one from the Open Quantum Materials Database"}, "values": {"sites": {"Au": {"isomer_shift_mm_per_s": null, "quadrupole_splitting_mm_per_s": -3.86, "Vzz_1e21_V_per_m2": -36.4, "asymmetry": 0, "Vzz_axis": "along c"}}}, "ground_state": {"method": "r²SCAN", "program": "dft", "energy_above_hull_meV_per_atom": 62, "magnetic_order": "none"}, "notes_on_the_results": {"notes": ["The parameters are for atoms at rest. Velocities are for the γ ray of 77.3 keV. The splitting has the sign of eQVzz, for the ground level's tabulated quadrupole moment Q of +547 mb (Stone, IAEA, INDC(NDS)-0833, 2021).", "At Au the isomer shift comes out as +4.41 mm/s.", "By Löwdin's projections in the DFT code, Au's d orbitals hold 9.56 electrons, and dxy + dx²−y² − (dxz + dyz)/2 − dz² is +0.09, with z along the axis of Vzz. These counts move charge from anions to cations, so they compare only between sites with like neighbours, and to about 0.03 electron. A positive imbalance makes Vzz more positive, but uneven p orbitals, which aren't counted, often outweigh it.", "The isomer shift is against a source in Pt, from the density at the nucleus by a straight line that is fitted to the measured shifts of 12 sites. It misses those by nearly a fifth of their range, so the shift isn't given as a value."]}, "run_times": {"this_property": ["r²SCAN single point with electric field gradients (8 atoms, 3,528 k-points): 77 s on 4 vCPUs (Intel Xeon).", "r²SCAN single point with electric field gradients on a coarser k-mesh as a check (8 atoms, 2,000 k-points): 23 s on 4 vCPUs (Intel Xeon).", "r²SCAN single point (8 atoms, 972 k-points): 21 s on 4 vCPUs (AMD EPYC).", "Together these used 8.1 vCPU-minutes."]}}